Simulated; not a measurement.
{"material": "amorphous Hf₀.₇Al₀.₃O₁.₈₅ on 4H-SiC", "family": "amorphous insulators on GaN and silicon carbide", "design": {"channel": "4H-SiC", "host": "Hf", "guest": "Al", "share": 0.3, "nitrogen": 0}, "what": "one periodic stack of amorphous Hf₀.₇Al₀.₃O₁.₈₅ and 4H-SiC(0001), with two interfaces", "formula": "Al10Hf24C120H24O75Si120", "method": "Quenched from the melt with the learned potential PET-MAD, and partly relaxed in r²SCAN with the channel's inner planes held. The barriers use this stack's line-up, HSE06 edges for the channel, and dielectric-dependent PBE0 edges for the vibrating glass. The channel is two mirrored halves, whose backs are capped with hydrogen and face each other across a gap.", "check_against_measurements": {"summary": "Barriers for holes were compared with 18 photoemission values from three groups, mostly of simple oxides on GaN. A change of insulator within one group's values was 0.63 eV off, against 1.03 eV for predicting no change, but among the metal oxides alone it was hardly better than predicting no change. Barriers for electrons failed the same check (1.6 eV off, no better than no change), and oxynitrides, the interface's own dipole and the other properties are unchecked.", "properties": {"barrier for holes": {"bar": "missed, with an error in a change of 0.63 eV, where 0.5 was allowed and predicting no change gives 1.03", "least_change_taken_as_resolved": "0.65 eV"}}, "failed": {"barrier for electrons": "an error in a change of 1.63 eV, against a bar of 0.50 and 1.60 for predicting no change"}}, "known_limit": "Against 12 measured cases on GaN and SiC, ten of this method's conduction edges were within about 0.8 eV, as often high as low. MgO's was about 3 eV too low, and that of an oxide of Al and Ti 1.5 eV too high. So a change in the barrier for electrons between insulators was no better than predicting none.", "caveats": ["By our own rule, a cell is partly crystallised if its cations' strongest Bragg peak is over half a perfect crystal's. Glassy ones have 0.15 to 0.4 of it, and some lie between.", "The hybrid's gaps of these glasses can miss those of real films by about 2 eV either way. Silica's is 9.9 eV against a measured 8.9 (Afanas'ev and Stesmans, 2000), and MgO's barriers on GaN are 2.3 eV for holes and 0.1 for electrons, against a measured 1.2 and 2.8 (Supardan and colleagues, 2019)."], "against_photoemission": "This very pair wasn't compared. In the check's Al₂Hf₂O₇ on 4H-SiC, the insulator's conduction edge over the channel's valence edge is 0.24 eV below one group's measured value, and the barrier for holes is 1.01 eV above one group's measured value. This design may miss by another amount.", "quench_ps": 13.8, "partly_crystallised": false, "strongest_bragg_peak_of_the_cations": 0.252, "barriers_ev": {"electrons": 1.048, "holes": 2.191}, "r2scan_gap_at_one_k_point_ev": 2.785, "largest_force_left_ev_angstrom": 0.102, "structure_from_learned_potential": {"lattice_angstrom": [[9.228, 5.328, 0.0], [-9.228, 5.328, 0.0], [0.0, 0.0, 43.677]], "sites_fractional": [["Si", 0.0019, 0.5084, 0.6278], ["Si", 0.1699, 0.8373, 0.6264], ["Si", 0.0062, 0.0074, 0.6275], ["Si", 0.1676, 0.3396, 0.6285], ["Si", 0.3358, 0.6693, 0.6271], ["Si", 0.3339, 0.1694, 0.6287], ["Si", 0.5045, 0.5043, 0.6287], ["Si", 0.667, 0.833, 0.6268], ["Si", 0.503, 0.0044, 0.6264], ["Si", 0.675, 0.3358, 0.6293], ["Si", 0.8403, 0.6723, 0.6291], ["Si", 0.832, 0.1692, 0.627], ["C", 0.1702, 0.6703, 0.6126], ["C", 0.3356, 0.0042, 0.6129], ["C", 0.1697, 0.1735, 0.6135], ["C", 0.3364, 0.5029, 0.6136], ["C", 0.5019, 0.8352, 0.6129], ["C", 0.5043, 0.3358, 0.6155], ["C", 0.6713, 0.6691, 0.6136], ["C", 0.8353, 0.0024, 0.6139], ["C", 0.6685, 0.1689, 0.6124], ["C", 0.8358, 0.5048, 0.6134], ["C", 0.004, 0.8395, 0.6133], ["C", 0.9995, 0.3376, 0.614], ["Si", 0.1671, 0.667, 0.5696], ["Si", 0.3335, 0.0009, 0.5698], ["Si", 0.1673, 0.168, 0.5701], ["Si", 0.3338, 0.5002, 0.5701], ["Si", 0.5001, 0.8332, 0.5696], ["Si", 0.5009, 0.3338, 0.5709], ["Si", 0.6675, 0.6667, 0.5702], ["Si", 0.8336, 0.0002, 0.57], ["Si", 0.667, 0.1674, 0.5696], ["Si", 0.8335, 0.5007, 0.5703], ["Si", 0.0005, 0.8343, 0.57], ["Si", 0.9997, 0.3343, 0.5702], ["C", 0.1667, 0.5, 0.5555], ["C", 0.3333, 0.8333, 0.5555], ["C", 0.1667, 1.0, 0.5555], ["C", 0.3333, 0.3333, 0.5555], ["C", 0.5, 0.6667, 0.5555], ["C", 0.5, 0.1667, 0.5555], ["C", 0.6667, 0.5, 0.5555], ["C", 0.8333, 0.8333, 0.5555], ["C", 0.6667, 1.0, 0.5555], ["C", 0.8333, 0.3333, 0.5555], ["C", 0.0, 0.6667, 0.5555], ["C", 0.0, 0.1667, 0.5555], ["Si", 0.1667, 0.5, 0.5121], ["Si", 0.3333, 0.8333, 0.5121], ["Si", 0.1667, 1.0, 0.5121], ["Si", 0.3333, 0.3333, 0.5121], ["Si", 0.5, 0.6667, 0.5121], ["Si", 0.5, 0.1667, 0.5121], ["Si", 0.6667, 0.5, 0.5121], ["Si", 0.8333, 0.8333, 0.5121], ["Si", 0.6667, 1.0, 0.5121], ["Si", 0.8333, 0.3333, 0.5121], ["Si", 0.0, 0.6667, 0.5121], ["Si", 0.0, 0.1667, 0.5121], ["C", 0.1667, 0.6667, 0.4977], ["C", 0.3333, 0.0, 0.4977], ["C", 0.1667, 0.1667, 0.4977], ["C", 0.3333, 0.5, 0.4977], ["C", 0.5, 0.8333, 0.4977], ["C", 0.5, 0.3333, 0.4977], ["C", 0.6667, 0.6667, 0.4977], ["C", 0.8333, 0.0, 0.4977], ["C", 0.6667, 0.1667, 0.4977], ["C", 0.8333, 0.5, 0.4977], ["C", 0.0, 0.8333, 0.4977], ["C", 0.0, 0.3333, 0.4977], ["Si", 0.1667, 0.6667, 0.4545], ["Si", 0.3333, 0.0, 0.4545], ["Si", 0.1667, 0.1667, 0.4545], ["Si", 0.3333, 0.5, 0.4545], ["Si", 0.5, 0.8333, 0.4545], ["Si", 0.5, 0.3333, 0.4545], ["Si", 0.6667, 0.6667, 0.4545], ["Si", 0.8333, 0.0, 0.4545], ["Si", 0.6667, 0.1667, 0.4545], ["Si", 0.8333, 0.5, 0.4545], ["Si", 0.0, 0.8333, 0.4545], ["Si", 0.0, 0.3333, 0.4545], ["C", 1.0, 0.5, 0.4402], ["C", 0.1667, 0.8333, 0.4402], ["C", 0.0, 0.0, 0.4402], ["C", 0.1667, 0.3333, 0.4402], ["C", 0.3333, 0.6667, 0.4402], ["C", 0.3333, 0.1667, 0.4402], ["C", 0.5, 0.5, 0.4402], ["C", 0.6667, 0.8333, 0.4402], ["C", 0.5, 1.0, 0.4402], ["C", 0.6667, 0.3333, 0.4402], ["C", 0.8333, 0.6667, 0.4402], ["C", 0.8333, 0.1667, 0.4402], ["Si", 1.0, 0.5, 0.3968], ["Si", 0.1667, 0.8333, 0.3968], ["Si", 0.0, 0.0, 0.3968], ["Si", 0.1667, 0.3333, 0.3968], ["Si", 0.3333, 0.6667, 0.3968], ["Si", 0.3333, 0.1667, 0.3968], ["Si", 0.5, 0.5, 0.3968], ["Si", 0.6667, 0.8333, 0.3968], ["Si", 0.5, 1.0, 0.3968], ["Si", 0.6667, 0.3333, 0.3968], ["Si", 0.8333, 0.6667, 0.3968], ["Si", 0.8333, 0.1667, 0.3968], ["C", 0.1667, 0.6667, 0.3824], ["C", 0.3333, 0.0, 0.3824], ["C", 0.1667, 0.1667, 0.3824], ["C", 0.3333, 0.5, 0.3824], ["C", 0.5, 0.8333, 0.3824], ["C", 0.5, 0.3333, 0.3824], ["C", 0.6667, 0.6667, 0.3824], ["C", 0.8333, 0.0, 0.3824], ["C", 0.6667, 0.1667, 0.3824], ["C", 0.8333, 0.5, 0.3824], ["C", 0.0, 0.8333, 0.3824], ["C", 0.0, 0.3333, 0.3824], ["H", 0.1667, 0.6667, 0.3579], ["H", 0.3333, 0.0, 0.3579], ["H", 0.1667, 0.1667, 0.3579], ["H", 0.3333, 0.5, 0.3579], ["H", 0.5, 0.8333, 0.3579], ["H", 0.5, 0.3333, 0.3579], ["H", 0.6667, 0.6667, 0.3579], ["H", 0.8333, 0.0, 0.3579], ["H", 0.6667, 0.1667, 0.3579], ["H", 0.8333, 0.5, 0.3579], ["H", 0.0, 0.8333, 0.3579], ["H", 0.0, 0.3333, 0.3579], ["Si", 0.9964, 0.499, 0.9998], ["Si", 0.1651, 0.8323, 0.0019], ["Si", 0.9996, 0.9981, 0.0008], ["Si", 0.161, 0.3314, 0.0002], ["Si", 0.3307, 0.6605, 0.9977], ["Si", 0.3328, 0.1647, 0.9991], ["Si", 0.4918, 0.4959, 0.0012], ["Si", 0.6625, 0.8309, 0.0003], ["Si", 0.4949, 0.9955, 0.9987], ["Si", 0.663, 0.3336, 0.9998], ["Si", 0.8318, 0.6659, 0.0005], ["Si", 0.8309, 0.1645, 0.0003], ["C", 0.165, 0.6642, 0.0136], ["C", 0.3312, 0.999, 0.0147], ["C", 0.1661, 0.1662, 0.0135], ["C", 0.3274, 0.4969, 0.0152], ["C", 0.4953, 0.8296, 0.0135], ["C", 0.496, 0.3308, 0.0147], ["C", 0.663, 0.6639, 0.0138], ["C", 0.8317, 0.9986, 0.0146], ["C", 0.6634, 0.1643, 0.013], ["C", 0.8314, 0.4986, 0.0146], ["C", 0.9987, 0.8325, 0.0153], ["C", 0.9954, 0.3322, 0.0142], ["Si", 0.1667, 0.666, 0.0574], ["Si", 0.3332, 0.0001, 0.0577], ["Si", 0.1672, 0.167, 0.0573], ["Si", 0.3323, 0.4997, 0.0578], ["Si", 0.4987, 0.8324, 0.0571], ["Si", 0.4989, 0.3326, 0.0577], ["Si", 0.666, 0.6662, 0.0575], ["Si", 0.833, 0.9999, 0.0577], ["Si", 0.666, 0.1661, 0.0571], ["Si", 0.8331, 0.4997, 0.0577], ["Si", 0.9998, 0.8333, 0.0581], ["Si", 0.9991, 0.3334, 0.0577], ["C", 0.1667, 0.5, 0.0719], ["C", 0.3333, 0.8333, 0.0719], ["C", 0.1667, 1.0, 0.0719], ["C", 0.3333, 0.3333, 0.0719], ["C", 0.5, 0.6667, 0.0719], ["C", 0.5, 0.1667, 0.0719], ["C", 0.6667, 0.5, 0.0719], ["C", 0.8333, 0.8333, 0.0719], ["C", 0.6667, 1.0, 0.0719], ["C", 0.8333, 0.3333, 0.0719], ["C", 0.0, 0.6667, 0.0719], ["C", 0.0, 0.1667, 0.0719], ["Si", 0.1667, 0.5, 0.1153], ["Si", 0.3333, 0.8333, 0.1153], ["Si", 0.1667, 1.0, 0.1153], ["Si", 0.3333, 0.3333, 0.1153], ["Si", 0.5, 0.6667, 0.1153], ["Si", 0.5, 0.1667, 0.1153], ["Si", 0.6667, 0.5, 0.1153], ["Si", 0.8333, 0.8333, 0.1153], ["Si", 0.6667, 1.0, 0.1153], ["Si", 0.8333, 0.3333, 0.1153], ["Si", 0.0, 0.6667, 0.1153], ["Si", 0.0, 0.1667, 0.1153], ["C", 0.1667, 0.6667, 0.1297], ["C", 0.3333, 0.0, 0.1297], ["C", 0.1667, 0.1667, 0.1297], ["C", 0.3333, 0.5, 0.1297], ["C", 0.5, 0.8333, 0.1297], ["C", 0.5, 0.3333, 0.1297], ["C", 0.6667, 0.6667, 0.1297], ["C", 0.8333, 0.0, 0.1297], ["C", 0.6667, 0.1667, 0.1297], ["C", 0.8333, 0.5, 0.1297], ["C", 0.0, 0.8333, 0.1297], ["C", 0.0, 0.3333, 0.1297], ["Si", 0.1667, 0.6667, 0.173], ["Si", 0.3333, 0.0, 0.173], ["Si", 0.1667, 0.1667, 0.173], ["Si", 0.3333, 0.5, 0.173], ["Si", 0.5, 0.8333, 0.173], ["Si", 0.5, 0.3333, 0.173], ["Si", 0.6667, 0.6667, 0.173], ["Si", 0.8333, 0.0, 0.173], ["Si", 0.6667, 0.1667, 0.173], ["Si", 0.8333, 0.5, 0.173], ["Si", 0.0, 0.8333, 0.173], ["Si", 0.0, 0.3333, 0.173], ["C", 1.0, 0.5, 0.1872], ["C", 0.1667, 0.8333, 0.1872], ["C", 0.0, 0.0, 0.1872], ["C", 0.1667, 0.3333, 0.1872], ["C", 0.3333, 0.6667, 0.1872], ["C", 0.3333, 0.1667, 0.1872], ["C", 0.5, 0.5, 0.1872], ["C", 0.6667, 0.8333, 0.1872], ["C", 0.5, 1.0, 0.1872], ["C", 0.6667, 0.3333, 0.1872], ["C", 0.8333, 0.6667, 0.1872], ["C", 0.8333, 0.1667, 0.1872], ["Si", 1.0, 0.5, 0.2306], ["Si", 0.1667, 0.8333, 0.2306], ["Si", 0.0, 0.0, 0.2306], ["Si", 0.1667, 0.3333, 0.2306], ["Si", 0.3333, 0.6667, 0.2306], ["Si", 0.3333, 0.1667, 0.2306], ["Si", 0.5, 0.5, 0.2306], ["Si", 0.6667, 0.8333, 0.2306], ["Si", 0.5, 1.0, 0.2306], ["Si", 0.6667, 0.3333, 0.2306], ["Si", 0.8333, 0.6667, 0.2306], ["Si", 0.8333, 0.1667, 0.2306], ["C", 0.1667, 0.6667, 0.245], ["C", 0.3333, 0.0, 0.245], ["C", 0.1667, 0.1667, 0.245], ["C", 0.3333, 0.5, 0.245], ["C", 0.5, 0.8333, 0.245], ["C", 0.5, 0.3333, 0.245], ["C", 0.6667, 0.6667, 0.245], ["C", 0.8333, 0.0, 0.245], ["C", 0.6667, 0.1667, 0.245], ["C", 0.8333, 0.5, 0.245], ["C", 0.0, 0.8333, 0.245], ["C", 0.0, 0.3333, 0.245], ["H", 0.1667, 0.6667, 0.2695], ["H", 0.3333, 0.0, 0.2695], ["H", 0.1667, 0.1667, 0.2695], ["H", 0.3333, 0.5, 0.2695], ["H", 0.5, 0.8333, 0.2695], ["H", 0.5, 0.3333, 0.2695], ["H", 0.6667, 0.6667, 0.2695], ["H", 0.8333, 0.0, 0.2695], ["H", 0.6667, 0.1667, 0.2695], ["H", 0.8333, 0.5, 0.2695], ["H", 0.0, 0.8333, 0.2695], ["H", 0.0, 0.3333, 0.2695], ["Hf", 0.1949, 0.0879, 0.7031], ["O", 0.3306, 0.5326, 0.7169], ["O", 0.4718, 0.9861, 0.9619], ["O", 0.145, 0.3751, 0.7599], ["O", 0.7532, 0.1198, 0.7812], ["O", 0.3395, 0.152, 0.961], ["O", 0.1602, 0.6888, 0.7131], ["Hf", 0.1304, 0.506, 0.7945], ["Hf", 0.5315, 0.6576, 0.6991], ["Hf", 0.7063, 0.4691, 0.742], ["Hf", 0.3527, 0.4255, 0.7548], ["O", 0.5613, 0.1976, 0.8036], ["O", 0.7891, 0.1677, 0.841], ["O", 0.1569, 0.4384, 0.9083], ["O", 0.1617, 0.3555, 0.6656], ["O", 0.394, 0.6658, 0.874], ["O", 0.0089, 0.0237, 0.6658], ["O", 0.4657, 0.4819, 0.964], ["O", 0.954, 0.3405, 0.7121], ["Hf", 0.2488, 0.8893, 0.7603], ["O", 0.1492, 0.3378, 0.9627], ["O", 0.9026, 0.136, 0.9038], ["O", 0.1194, 0.9867, 0.7645], ["O", 0.1495, 0.7007, 0.784], ["Al", 0.8002, 0.7815, 0.8148], ["O", 0.6136, 0.9963, 0.887], ["O", 0.9954, 0.5085, 0.9608], ["Al", 0.3239, 0.9872, 0.945], ["O", 0.6663, 0.8305, 0.6653], ["O", 0.1635, 0.8308, 0.9629], ["O", 0.4996, 0.2293, 0.8997], ["O", 0.7093, 0.4536, 0.7871], ["O", 0.3613, 0.3123, 0.7956], ["O", 0.8629, 0.6828, 0.6658], ["O", 0.1916, 0.7757, 0.8538], ["O", 0.0068, 0.1508, 0.7978], ["O", 0.3603, 0.3921, 0.9138], ["O", 0.9287, 0.3851, 0.7736], ["Hf", 0.8339, 0.997, 0.6902], ["Al", 0.7661, 0.2577, 0.6944], ["O", 0.7771, 0.916, 0.8396], ["O", 0.9854, 0.0758, 0.7254], ["Hf", 0.9104, 0.84, 0.7467], ["O", 0.9914, 0.703, 0.9084], ["Al", 0.4556, 0.0113, 0.8123], ["O", 0.4558, 0.9368, 0.7721], ["O", 0.6135, 0.6309, 0.8112], ["O", 0.6543, 0.3448, 0.9631], ["O", 0.3254, 0.9968, 0.7194], ["Hf", 0.9386, 0.2227, 0.7508], ["Hf", 0.9645, 0.3285, 0.9281], ["O", 0.0276, 0.9248, 0.8275], ["Hf", 0.7797, 0.3176, 0.8078], ["Hf", 0.2694, 0.389, 0.8728], ["O", 0.245, 0.1851, 0.8612], ["Hf", 0.8274, 0.6972, 0.889], ["O", 0.3143, 0.1572, 0.6658], ["O", 0.46, 0.4732, 0.8524], ["O", 0.6837, 0.3667, 0.8473], ["O", 0.6703, 0.8421, 0.963], ["Hf", 0.4411, 0.6444, 0.8281], ["O", 0.8144, 0.3379, 0.9051], ["O", 0.8955, 0.7377, 0.7857], ["Al", 0.0011, 0.6745, 0.9464], ["O", 0.9721, 0.5096, 0.8238], ["Hf", 0.3498, 0.8582, 0.6915], ["O", 0.7295, 0.8234, 0.7221], ["O", 0.0481, 0.8737, 0.7115], ["O", 0.8531, 0.6745, 0.9637], ["O", 0.8188, 0.1558, 0.6656], ["O", 0.844, 0.1634, 0.9619], ["O", 0.4994, 0.9993, 0.6637], ["O", 0.4683, 0.8552, 0.829], ["Al", 0.3396, 0.1053, 0.8789], ["O", 0.0149, 0.5323, 0.6654], ["O", 0.6812, 0.2962, 0.7247], ["O", 0.1716, 0.8311, 0.6642], ["O", 0.2771, 0.9766, 0.8033], ["O", 0.6681, 0.5382, 0.9081], ["Hf", 0.5334, 0.378, 0.9323], ["O", 0.8422, 0.6787, 0.8445], ["Hf", 0.8368, 0.9807, 0.9392], ["Hf", 0.1461, 0.4941, 0.6948], ["O", 0.9967, 0.9957, 0.963], ["O", 0.3365, 0.6738, 0.6658], ["O", 0.4427, 0.0599, 0.8538], ["O", 0.7016, 0.328, 0.6654], ["O", 0.5611, 0.537, 0.735], ["Hf", 0.3829, 0.8458, 0.873], ["O", 0.3245, 0.6359, 0.9607], ["O", 0.2954, 0.2511, 0.7308], ["O", 0.5121, 0.5251, 0.6658], ["O", 0.3006, 0.959, 0.9054], ["O", 0.4839, 0.8182, 0.7182], ["Hf", 0.6619, 0.211, 0.8764], ["O", 0.8776, 0.6373, 0.7263], ["O", 0.7985, 0.8672, 0.8993], ["O", 0.7442, 0.0849, 0.7214], ["Al", 0.7756, 0.9999, 0.8749], ["Hf", 0.0423, 0.7304, 0.8229], ["Hf", 0.6252, 0.9296, 0.7528], ["O", 0.7659, 0.8922, 0.7814], ["Al", 0.299, 0.4768, 0.9412], ["O", 0.3579, 0.5983, 0.7851], ["Hf", 0.1648, 0.0971, 0.8055], ["Al", 0.8232, 0.0521, 0.8108], ["O", 0.2173, 0.4689, 0.8339], ["Hf", 0.5529, 0.408, 0.8193], ["Al", 0.0069, 0.7054, 0.6913]]}, "structure_after_r2scan": {"lattice_angstrom": [[9.228, 5.328, 0.0], [-9.228, 5.328, 0.0], [0.0, 0.0, 43.677]], "sites_fractional": [["Si", 0.002, 0.5066, 0.6275], ["Si", 0.1699, 0.8364, 0.6263], ["Si", 0.0059, 0.006, 0.6272], ["Si", 0.168, 0.3383, 0.6282], ["Si", 0.3357, 0.6685, 0.6269], ["Si", 0.3342, 0.1683, 0.6283], ["Si", 0.5043, 0.5036, 0.6286], ["Si", 0.6672, 0.8322, 0.6267], ["Si", 0.5024, 0.003, 0.6262], ["Si", 0.675, 0.3345, 0.6292], ["Si", 0.8405, 0.6706, 0.629], ["Si", 0.8321, 0.1681, 0.6269], ["C", 0.17, 0.6694, 0.6125], ["C", 0.3355, 0.0031, 0.6128], ["C", 0.1697, 0.1722, 0.6134], ["C", 0.3364, 0.5022, 0.6135], ["C", 0.5021, 0.8344, 0.6129], ["C", 0.5045, 0.3353, 0.6155], ["C", 0.6714, 0.6684, 0.6137], ["C", 0.8353, 0.0015, 0.6138], ["C", 0.6682, 0.1677, 0.6124], ["C", 0.8357, 0.5034, 0.6133], ["C", 0.0039, 0.8384, 0.6133], ["C", 0.9997, 0.3362, 0.6139], ["Si", 0.1671, 0.6669, 0.5696], ["Si", 0.3335, 0.0006, 0.5698], ["Si", 0.1673, 0.1678, 0.5701], ["Si", 0.3338, 0.5002, 0.5701], ["Si", 0.5001, 0.833, 0.5697], ["Si", 0.501, 0.3337, 0.5709], ["Si", 0.6677, 0.6666, 0.5702], ["Si", 0.8335, 0.0, 0.5699], ["Si", 0.6669, 0.1671, 0.5696], ["Si", 0.8334, 0.5005, 0.5702], ["Si", 0.0005, 0.8341, 0.57], ["Si", 0.9996, 0.3339, 0.5702], ["C", 0.1667, 0.5, 0.5555], ["C", 0.3333, 0.8333, 0.5555], ["C", 0.1667, 1.0, 0.5555], ["C", 0.3333, 0.3333, 0.5555], ["C", 0.5, 0.6667, 0.5555], ["C", 0.5, 0.1667, 0.5555], ["C", 0.6667, 0.5, 0.5555], ["C", 0.8333, 0.8333, 0.5555], ["C", 0.6667, 1.0, 0.5555], ["C", 0.8333, 0.3333, 0.5555], ["C", 0.0, 0.6667, 0.5555], ["C", 0.0, 0.1667, 0.5555], ["Si", 0.1667, 0.5, 0.5121], ["Si", 0.3333, 0.8333, 0.5121], ["Si", 0.1667, 1.0, 0.5121], ["Si", 0.3333, 0.3333, 0.5121], ["Si", 0.5, 0.6667, 0.5121], ["Si", 0.5, 0.1667, 0.5121], ["Si", 0.6667, 0.5, 0.5121], ["Si", 0.8333, 0.8333, 0.5121], ["Si", 0.6667, 1.0, 0.5121], ["Si", 0.8333, 0.3333, 0.5121], ["Si", 0.0, 0.6667, 0.5121], ["Si", 0.0, 0.1667, 0.5121], ["C", 0.1667, 0.6667, 0.4977], ["C", 0.3333, 0.0, 0.4977], ["C", 0.1667, 0.1667, 0.4977], ["C", 0.3333, 0.5, 0.4977], ["C", 0.5, 0.8333, 0.4977], ["C", 0.5, 0.3333, 0.4977], ["C", 0.6667, 0.6667, 0.4977], ["C", 0.8333, 0.0, 0.4977], ["C", 0.6667, 0.1667, 0.4977], ["C", 0.8333, 0.5, 0.4977], ["C", 0.0, 0.8333, 0.4977], ["C", 0.0, 0.3333, 0.4977], ["Si", 0.1667, 0.6667, 0.4545], ["Si", 0.3333, 0.0, 0.4545], ["Si", 0.1667, 0.1667, 0.4545], ["Si", 0.3333, 0.5, 0.4545], ["Si", 0.5, 0.8333, 0.4545], ["Si", 0.5, 0.3333, 0.4545], ["Si", 0.6667, 0.6667, 0.4545], ["Si", 0.8333, 0.0, 0.4545], ["Si", 0.6667, 0.1667, 0.4545], ["Si", 0.8333, 0.5, 0.4545], ["Si", 0.0, 0.8333, 0.4545], ["Si", 0.0, 0.3333, 0.4545], ["C", 1.0, 0.5, 0.4402], ["C", 0.1667, 0.8333, 0.4402], ["C", 0.0, 0.0, 0.4402], ["C", 0.1667, 0.3333, 0.4402], ["C", 0.3333, 0.6667, 0.4402], ["C", 0.3333, 0.1667, 0.4402], ["C", 0.5, 0.5, 0.4402], ["C", 0.6667, 0.8333, 0.4402], ["C", 0.5, 1.0, 0.4402], ["C", 0.6667, 0.3333, 0.4402], ["C", 0.8333, 0.6667, 0.4402], ["C", 0.8333, 0.1667, 0.4402], ["Si", 1.0, 0.5, 0.3968], ["Si", 0.1667, 0.8333, 0.3968], ["Si", 0.0, 0.0, 0.3968], ["Si", 0.1667, 0.3333, 0.3968], ["Si", 0.3333, 0.6667, 0.3968], ["Si", 0.3333, 0.1667, 0.3968], ["Si", 0.5, 0.5, 0.3968], ["Si", 0.6667, 0.8333, 0.3968], ["Si", 0.5, 1.0, 0.3968], ["Si", 0.6667, 0.3333, 0.3968], ["Si", 0.8333, 0.6667, 0.3968], ["Si", 0.8333, 0.1667, 0.3968], ["C", 0.1667, 0.6667, 0.3824], ["C", 0.3333, 0.0, 0.3824], ["C", 0.1667, 0.1667, 0.3824], ["C", 0.3333, 0.5, 0.3824], ["C", 0.5, 0.8333, 0.3824], ["C", 0.5, 0.3333, 0.3824], ["C", 0.6667, 0.6667, 0.3824], ["C", 0.8333, 0.0, 0.3824], ["C", 0.6667, 0.1667, 0.3824], ["C", 0.8333, 0.5, 0.3824], ["C", 0.0, 0.8333, 0.3824], ["C", 0.0, 0.3333, 0.3824], ["H", 0.1667, 0.6667, 0.3579], ["H", 0.3333, 0.0, 0.3579], ["H", 0.1667, 0.1667, 0.3579], ["H", 0.3333, 0.5, 0.3579], ["H", 0.5, 0.8333, 0.3579], ["H", 0.5, 0.3333, 0.3579], ["H", 0.6667, 0.6667, 0.3579], ["H", 0.8333, 0.0, 0.3579], ["H", 0.6667, 0.1667, 0.3579], ["H", 0.8333, 0.5, 0.3579], ["H", 0.0, 0.8333, 0.3579], ["H", 0.0, 0.3333, 0.3579], ["Si", 0.9962, 0.4977, 0.9998], ["Si", 0.1646, 0.8308, 0.0016], ["Si", 0.9991, 0.9965, 0.0005], ["Si", 0.1611, 0.33, 0.0001], ["Si", 0.3307, 0.6593, 0.9977], ["Si", 0.3323, 0.1631, 0.9989], ["Si", 0.4921, 0.4946, 0.0011], ["Si", 0.662, 0.8295, 0.0001], ["Si", 0.4947, 0.9941, 0.9985], ["Si", 0.663, 0.3326, 0.9996], ["Si", 0.832, 0.6645, 0.0002], ["Si", 0.8309, 0.1634, 0.0002], ["C", 0.165, 0.6633, 0.0134], ["C", 0.3308, 0.9975, 0.0144], ["C", 0.1657, 0.1648, 0.0133], ["C", 0.3277, 0.4957, 0.0151], ["C", 0.4954, 0.8287, 0.0134], ["C", 0.496, 0.3296, 0.0145], ["C", 0.6631, 0.6628, 0.0135], ["C", 0.8314, 0.9973, 0.0144], ["C", 0.6633, 0.1632, 0.0127], ["C", 0.8311, 0.4973, 0.0145], ["C", 0.9986, 0.8314, 0.0151], ["C", 0.9957, 0.3313, 0.014], ["Si", 0.1666, 0.6658, 0.0573], ["Si", 0.333, 0.9998, 0.0576], ["Si", 0.1671, 0.1666, 0.0573], ["Si", 0.3322, 0.4994, 0.0577], ["Si", 0.4987, 0.8322, 0.057], ["Si", 0.4989, 0.3323, 0.0576], ["Si", 0.666, 0.6658, 0.0573], ["Si", 0.8329, 0.9996, 0.0576], ["Si", 0.6659, 0.1658, 0.0569], ["Si", 0.833, 0.4994, 0.0576], ["Si", 0.9998, 0.8331, 0.058], ["Si", 0.9991, 0.3333, 0.0576], ["C", 0.1667, 0.5, 0.0719], ["C", 0.3333, 0.8333, 0.0719], ["C", 0.1667, 1.0, 0.0719], ["C", 0.3333, 0.3333, 0.0719], ["C", 0.5, 0.6667, 0.0719], ["C", 0.5, 0.1667, 0.0719], ["C", 0.6667, 0.5, 0.0719], ["C", 0.8333, 0.8333, 0.0719], ["C", 0.6667, 1.0, 0.0719], ["C", 0.8333, 0.3333, 0.0719], ["C", 0.0, 0.6667, 0.0719], ["C", 0.0, 0.1667, 0.0719], ["Si", 0.1667, 0.5, 0.1153], ["Si", 0.3333, 0.8333, 0.1153], ["Si", 0.1667, 1.0, 0.1153], ["Si", 0.3333, 0.3333, 0.1153], ["Si", 0.5, 0.6667, 0.1153], ["Si", 0.5, 0.1667, 0.1153], ["Si", 0.6667, 0.5, 0.1153], ["Si", 0.8333, 0.8333, 0.1153], ["Si", 0.6667, 1.0, 0.1153], ["Si", 0.8333, 0.3333, 0.1153], ["Si", 0.0, 0.6667, 0.1153], ["Si", 0.0, 0.1667, 0.1153], ["C", 0.1667, 0.6667, 0.1297], ["C", 0.3333, 0.0, 0.1297], ["C", 0.1667, 0.1667, 0.1297], ["C", 0.3333, 0.5, 0.1297], ["C", 0.5, 0.8333, 0.1297], ["C", 0.5, 0.3333, 0.1297], ["C", 0.6667, 0.6667, 0.1297], ["C", 0.8333, 0.0, 0.1297], ["C", 0.6667, 0.1667, 0.1297], ["C", 0.8333, 0.5, 0.1297], ["C", 0.0, 0.8333, 0.1297], ["C", 0.0, 0.3333, 0.1297], ["Si", 0.1667, 0.6667, 0.173], ["Si", 0.3333, 0.0, 0.173], ["Si", 0.1667, 0.1667, 0.173], ["Si", 0.3333, 0.5, 0.173], ["Si", 0.5, 0.8333, 0.173], ["Si", 0.5, 0.3333, 0.173], ["Si", 0.6667, 0.6667, 0.173], ["Si", 0.8333, 0.0, 0.173], ["Si", 0.6667, 0.1667, 0.173], ["Si", 0.8333, 0.5, 0.173], ["Si", 0.0, 0.8333, 0.173], ["Si", 0.0, 0.3333, 0.173], ["C", 1.0, 0.5, 0.1872], ["C", 0.1667, 0.8333, 0.1872], ["C", 0.0, 0.0, 0.1872], ["C", 0.1667, 0.3333, 0.1872], ["C", 0.3333, 0.6667, 0.1872], ["C", 0.3333, 0.1667, 0.1872], ["C", 0.5, 0.5, 0.1872], ["C", 0.6667, 0.8333, 0.1872], ["C", 0.5, 1.0, 0.1872], ["C", 0.6667, 0.3333, 0.1872], ["C", 0.8333, 0.6667, 0.1872], ["C", 0.8333, 0.1667, 0.1872], ["Si", 1.0, 0.5, 0.2306], ["Si", 0.1667, 0.8333, 0.2306], ["Si", 0.0, 0.0, 0.2306], ["Si", 0.1667, 0.3333, 0.2306], ["Si", 0.3333, 0.6667, 0.2306], ["Si", 0.3333, 0.1667, 0.2306], ["Si", 0.5, 0.5, 0.2306], ["Si", 0.6667, 0.8333, 0.2306], ["Si", 0.5, 1.0, 0.2306], ["Si", 0.6667, 0.3333, 0.2306], ["Si", 0.8333, 0.6667, 0.2306], ["Si", 0.8333, 0.1667, 0.2306], ["C", 0.1667, 0.6667, 0.245], ["C", 0.3333, 0.0, 0.245], ["C", 0.1667, 0.1667, 0.245], ["C", 0.3333, 0.5, 0.245], ["C", 0.5, 0.8333, 0.245], ["C", 0.5, 0.3333, 0.245], ["C", 0.6667, 0.6667, 0.245], ["C", 0.8333, 0.0, 0.245], ["C", 0.6667, 0.1667, 0.245], ["C", 0.8333, 0.5, 0.245], ["C", 0.0, 0.8333, 0.245], ["C", 0.0, 0.3333, 0.245], ["H", 0.1667, 0.6667, 0.2695], ["H", 0.3333, 0.0, 0.2695], ["H", 0.1667, 0.1667, 0.2695], ["H", 0.3333, 0.5, 0.2695], ["H", 0.5, 0.8333, 0.2695], ["H", 0.5, 0.3333, 0.2695], ["H", 0.6667, 0.6667, 0.2695], ["H", 0.8333, 0.0, 0.2695], ["H", 0.6667, 0.1667, 0.2695], ["H", 0.8333, 0.5, 0.2695], ["H", 0.0, 0.8333, 0.2695], ["H", 0.0, 0.3333, 0.2695], ["Hf", 0.1961, 0.0865, 0.7022], ["O", 0.3334, 0.5329, 0.7166], ["O", 0.4716, 0.9845, 0.9616], ["O", 0.1478, 0.3756, 0.7594], ["O", 0.7566, 0.1196, 0.7816], ["O", 0.3391, 0.1501, 0.9606], ["O", 0.1594, 0.6859, 0.7123], ["Hf", 0.1344, 0.5094, 0.7932], ["Hf", 0.5337, 0.6559, 0.6991], ["Hf", 0.7121, 0.4709, 0.7427], ["Hf", 0.3553, 0.4221, 0.754], ["O", 0.5643, 0.1971, 0.8036], ["O", 0.7912, 0.1651, 0.8415], ["O", 0.159, 0.4415, 0.9085], ["O", 0.1625, 0.3534, 0.6653], ["O", 0.3879, 0.6555, 0.8732], ["O", 0.0077, 0.0211, 0.6656], ["O", 0.465, 0.4789, 0.9637], ["O", 0.956, 0.3369, 0.7118], ["Hf", 0.253, 0.8974, 0.7612], ["O", 0.1503, 0.3355, 0.9625], ["O", 0.9052, 0.1349, 0.9036], ["O", 0.1208, 0.9885, 0.7657], ["O", 0.1514, 0.7049, 0.7837], ["Al", 0.804, 0.7813, 0.8148], ["O", 0.6149, 0.9905, 0.8872], ["O", 0.9952, 0.5063, 0.9607], ["Al", 0.3236, 0.985, 0.9447], ["O", 0.6676, 0.8306, 0.6653], ["O", 0.1634, 0.8289, 0.9625], ["O", 0.501, 0.2269, 0.8994], ["O", 0.7145, 0.4525, 0.7879], ["O", 0.3699, 0.3161, 0.7944], ["O", 0.864, 0.681, 0.6657], ["O", 0.1956, 0.7753, 0.8526], ["O", 0.0119, 0.1536, 0.7993], ["O", 0.3617, 0.392, 0.9132], ["O", 0.9311, 0.3852, 0.7733], ["Hf", 0.8339, 0.9957, 0.6902], ["Al", 0.7689, 0.2583, 0.6942], ["O", 0.7767, 0.9134, 0.8396], ["O", 0.9862, 0.0747, 0.7256], ["Hf", 0.9147, 0.8434, 0.7472], ["O", 0.9923, 0.6992, 0.9079], ["Al", 0.459, 0.0117, 0.8127], ["O", 0.4596, 0.9396, 0.7725], ["O", 0.6175, 0.6317, 0.8096], ["O", 0.6551, 0.3434, 0.9628], ["O", 0.3252, 0.996, 0.7195], ["Hf", 0.9413, 0.2223, 0.7508], ["Hf", 0.9668, 0.3271, 0.9283], ["O", 0.0249, 0.9198, 0.8277], ["Hf", 0.7822, 0.3144, 0.808], ["Hf", 0.2789, 0.4092, 0.8727], ["O", 0.2553, 0.1872, 0.858], ["Hf", 0.8272, 0.6933, 0.8891], ["O", 0.3161, 0.1561, 0.6653], ["O", 0.467, 0.4799, 0.8517], ["O", 0.6864, 0.3617, 0.8476], ["O", 0.6687, 0.8392, 0.9627], ["Hf", 0.4466, 0.6457, 0.8261], ["O", 0.8172, 0.3369, 0.9055], ["O", 0.8969, 0.7351, 0.7856], ["Al", 0.001, 0.6716, 0.9461], ["O", 0.9763, 0.5085, 0.8235], ["Hf", 0.35, 0.8564, 0.6917], ["O", 0.7312, 0.823, 0.7224], ["O", 0.0487, 0.874, 0.7115], ["O", 0.854, 0.6719, 0.9634], ["O", 0.819, 0.1538, 0.6655], ["O", 0.8446, 0.1619, 0.9617], ["O", 0.4969, 0.9961, 0.6635], ["O", 0.47, 0.8534, 0.8291], ["Al", 0.3426, 0.1048, 0.8782], ["O", 0.0155, 0.5284, 0.6651], ["O", 0.6884, 0.2999, 0.7249], ["O", 0.1721, 0.8313, 0.6642], ["O", 0.2839, 0.9847, 0.8039], ["O", 0.6683, 0.533, 0.9079], ["Hf", 0.5326, 0.3736, 0.9324], ["O", 0.8391, 0.6721, 0.8446], ["Hf", 0.8353, 0.9787, 0.9394], ["Hf", 0.1478, 0.4923, 0.6943], ["O", 0.9955, 0.9933, 0.9627], ["O", 0.336, 0.673, 0.6656], ["O", 0.4469, 0.0563, 0.854], ["O", 0.7025, 0.326, 0.6652], ["O", 0.5634, 0.5329, 0.7345], ["Hf", 0.3837, 0.8423, 0.873], ["O", 0.325, 0.6342, 0.9607], ["O", 0.2945, 0.2504, 0.7297], ["O", 0.5117, 0.5239, 0.6658], ["O", 0.3016, 0.9576, 0.9049], ["O", 0.4866, 0.8187, 0.7182], ["Hf", 0.6649, 0.2079, 0.877], ["O", 0.8807, 0.6373, 0.7264], ["O", 0.8019, 0.8652, 0.8995], ["O", 0.7444, 0.0838, 0.7217], ["Al", 0.7782, 0.9971, 0.8751], ["Hf", 0.0401, 0.7248, 0.8229], ["Hf", 0.6263, 0.9285, 0.753], ["O", 0.773, 0.8954, 0.7813], ["Al", 0.3012, 0.4748, 0.9417], ["O", 0.3629, 0.6038, 0.7837], ["Hf", 0.1681, 0.0996, 0.8085], ["Al", 0.827, 0.0516, 0.811], ["O", 0.2212, 0.4703, 0.832], ["Hf", 0.5577, 0.4074, 0.8196], ["Al", 0.008, 0.7055, 0.6913]]}, "definitions": "The barrier for holes is the channel's valence edge less the insulator's, and that for electrons is the insulator's conduction edge less the channel's. By our own rule, the glass's valence edge passes over one filled level for every 20 anions, which in oxides usually puts it 0.2 to 0.7 eV under the highest, and with nitrogen can put it further. Its conduction edge passes over up to as many empty levels that are spread over fewer than ten atoms.", "run_times": ["r²SCAN and HSE06 on the channel's crystal (8 atoms): 8 s on 16 vCPUs (Intel Xeon).", "melt, quench and vibrations of the glass with PET-MAD, 6 runs (114 atoms): 2,317 to 2,909 s each on 4 vCPUs (AMD EPYC).", "r²SCAN relaxation of the glass in the DFT code, 6 runs (114 atoms): 196 to 564 s each on 16 vCPUs (AMD EPYC, Intel Xeon).", "levels of the glass in the DFT code, once with HSE06 and twice with dielectric-dependent PBE0, 6 runs (114 atoms): 466 to 752 s each on 16 vCPUs (AMD EPYC).", "melt and quench of the insulator on the channel with PET-MAD, 10 runs (277 atoms): 1,115 to 5,587 s each on 16 vCPUs (AMD EPYC, Intel Xeon).", "r²SCAN relaxation of the stack in the DFT code, 10 runs (373 atoms): 176 to 544 s each on 16 vCPUs (AMD EPYC, Intel Xeon)."]}